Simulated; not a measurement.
{"film": "amorphous Ga–Zn oxide (Ga:Zn = 2:1)", "defect": "an oxygen vacancy", "method": "Plane-wave PAW DFT in VASP 6.6.1, with the potentials In_d, Ga_d_GW, Zn, O and H, at 450 eV, in a periodic amorphous cell of about 72 metal atoms, made self-consistent at the one k-point (¼, ¼, ¼). Each run begins with a rough one in PBEsol, which in a charged cell gives a BRMIX warning, as it starts from neutral atoms. Every run is a single point at a structure that r²SCAN relaxed in our DFT code, in a cell that a learned potential had quenched. A defect's structure is a minimum from a search about one site. It needn't be the lowest there, nor its charge the stable one. The cell has one defect for about 100 O, and a uniform background cancels any charge. Its O are matched to the perfect film's by the least movement, which also names any vacant site, and a distance from the defect is from the nearest of that site and its H. r²SCAN and LAK are meta-GGAs, and HSE06 is a screened hybrid. A quadrupole coupling, as NMR sees it, is C_Q = eQV_zz/h, where V_zz is the largest principal value in size of the electric field gradient at the nucleus, with the atoms at rest and no spin. η is that tensor's asymmetry, from 0 to 1, and near 1 the sign of C_Q means little. Q is 2.85783 for ²H, −25.58 for ¹⁷O, 772 for ¹¹⁵In, 107 for ⁷¹Ga and 122 for ⁶⁷Zn, in mb (Pyykkö, Mol. Phys. 116, 1328, 2018), the last good to 8%. The cores are frozen, so their polarisation is left out. The atoms described are any H, any hydroxyl's O, the nearest metal to any H on metal and, where electrons are trapped, the nearby metal or pair of metals whose spheres gain most s electrons in r²SCAN. Beside an H, those must also match the metals that hold the electrons in our DFT code. If that leaves no O or no metal, the most changed one is added, which is that within 4 Å whose 1s level the defect moves most, up or down. In, Ga and Zn count as bonded to O within 2.65, 2.35 and 2.5 Å, and to H within 2.45, 2.2 and 2.25, and H to O within 1.3.", "film's_making": "The film is modelled by 8 cubic, periodic and stoichiometric cells of 168 atoms, with no surface and no hydrogen of their own. A learned potential cooled each from a melt, at 10 K/ps from 1,900 to 700 K, at no pressure. r²SCAN relaxed the cells to zero pressure, though a cube keeps a shear stress of about 1 GPa, and aged them: it put a vacancy (neutral, and +2) or a proton at each O, or a hydride beside each metal atom, relaxed, undid that and relaxed again, and kept any form that was over 0.04 eV lower with no O–O or metal–metal bond. A wider search can still find lower ones. A sputtered or ALD film isn't made so, and its structure may differ.", "known_errors": "Against PySCF's r²SCAN with all electrons in 11 small molecules, the gradients at In, Ga and Zn were on average 10 to 12% too small with the usual potentials, and 2 to 4% with semicore ones, which free the next s and p shells. With either they were about 4% too small at O, and 3% too large at H. In four cells of amorphous InGaZnO₄, semicore potentials raised In's by 10%, Ga's by 9% and Zn's by 4%. No value here is corrected for that. In five defects' cells with the usual potentials, a cutoff of 600 eV or four k-points moved an element's in r²SCAN by under 1% on average. No larger cell was tried, and no second code has repeated a film.", "lab_check": "Against seven measured couplings of Zn, Ga and O in crystalline oxides and hydroxides, r²SCAN's median miss was 20%, which misses our bar of 15%, LAK's 20% and HSE06's 18%. r²SCAN's were 20 to 26% too small at three Ga, 43% at the one Zn, and up to 17% too large at three O. With semicore potentials, which we tried afterwards, its median miss was 18%. We found none at In or H, or in a film.", "series": "Quadrupole couplings: oxygen vacancies in amorphous Ga–Zn oxide (Ga:Zn = 2:1)", "cell": {"name": "cell 7, site 136", "atoms_with_no_defect": "Ga48 Zn24 O96", "side_Å": 12.9, "film's_density_g/cm³": 5.08}, "charge": "0", "metals_about_the_vacant_site_in_the_perfect_film": "Ga2Zn", "atoms_within_4_Å_of_the_defect_or_described_below,_by_their_numbers_in_this_cell,_xyz_in_Å": "the vacant site: 0.00 0.00 0.00; Ga 24: 1.08 -0.73 0.57; Ga 33: 0.69 0.40 -1.55; O 109: -2.22 0.34 0.11; Zn 66: -1.23 1.46 1.36; O 124: -0.09 2.53 0.11; O 142: 1.04 -2.47 -0.39; O 73: 0.65 -1.36 2.29; O 153: -0.86 0.91 -2.56; O 76: 2.82 0.22 0.98; Ga 47: -2.37 1.19 -1.52; O 160: 2.03 1.68 -1.61; Ga 20: -2.80 -1.36 0.46; O 131: 0.35 1.84 2.56; O 165: 1.33 -0.84 -2.80; Ga 32: 3.03 1.77 -0.10; O 129: -1.88 -2.54 1.54; Ga 0: -1.06 -1.50 3.01; O 80: -2.71 -2.03 -1.24; Ga 15: 1.16 -2.56 -2.28; Ga 12: 0.95 3.20 1.44; O 146: -2.38 -0.23 2.88; Zn 56: -0.62 3.62 -1.39", "nuclei": [{"nucleus": "¹⁷O of atom 109", "is": "the most changed O within 4 Å", "neighbours_(and_how_many_O_each_metal_has)": "Ga at 1.83 Å (4 O), Ga at 1.84 Å (4 O), Zn at 1.94 Å (4 O)", "from_the_defect_Å": 2.25, "in_the_perfect_film": "Ga at 1.82 Å (4 O), Ga at 1.83 Å (4 O), Zn at 2.01 Å (5 O)", "moved_from_there_Å": 0.43, "in_the_perfect_film_in_r²SCAN": {"C_Q_MHz": 5.08, "η": 0.86}, "C_Q_MHz": {"r²SCAN": 5.65, "LAK": 5.24, "HSE06": 5.84}, "η": {"r²SCAN": 0.47, "LAK": 0.49, "HSE06": 0.49}}, {"nucleus": "⁷¹Ga of atom 24", "is": "a metal with a share of the trapped electrons", "neighbours": "O at 1.88, 1.98 and 2.03 Å; nearest metal Ga at 2.43 Å", "from_the_defect_Å": 1.42, "in_the_perfect_film": "O at 1.80, 1.84, 1.89 and 1.90 Å; nearest metal Ga at 2.97 Å", "moved_from_there_Å": 0.39, "s_electrons_gained_in_r²SCAN": 0.13, "in_the_perfect_film_in_r²SCAN": {"C_Q_MHz": -13.1, "η": 0.74}, "C_Q_MHz": {"r²SCAN": -32.0, "LAK": -33.4, "HSE06": -33.8}, "η": {"r²SCAN": 0.63, "LAK": 0.6, "HSE06": 0.61}}, {"nucleus": "⁷¹Ga of atom 33", "is": "a metal with a share of the trapped electrons", "neighbours": "O at 1.86, 1.87 and 1.92 Å; nearest metal Ga at 2.43 Å", "from_the_defect_Å": 1.75, "in_the_perfect_film": "O at 1.83, 1.84, 1.85 and 1.88 Å; nearest metal Ga at 2.97 Å", "moved_from_there_Å": 0.2, "s_electrons_gained_in_r²SCAN": 0.07, "in_the_perfect_film_in_r²SCAN": {"C_Q_MHz": 11.1, "η": 0.6}, "C_Q_MHz": {"r²SCAN": 11.3, "LAK": 12.2, "HSE06": 11.9}, "η": {"r²SCAN": 0.67, "LAK": 0.8, "HSE06": 0.71}}], "other_atoms_within_4_Å": {"columns": "the atom (and its neighbours), its distance from the defect in Å, C_Q in MHz in the perfect film in r²SCAN, the same here in r²SCAN, LAK and HSE06, and η here in r²SCAN", "rows": ["Zn 66 (4 O, was 5 O) 2.34 17.0 20.2 20.6 20.4 0.62", "O 124 (GaZn2) 2.53 4.25 3.83 3.65 3.97 0.78", "O 142 (Ga3) 2.71 5.50 4.66 4.27 4.91 0.35", "O 73 (Ga2Zn) 2.74 5.29 5.90 5.57 6.04 0.31", "O 153 (Ga3) 2.85 5.92 6.11 5.76 6.26 0.30", "O 76 (Ga3) 3.00 6.31 5.69 5.28 5.88 0.17", "Ga 47 (4 O) 3.06 13.5 8.2 8.2 8.5 0.71", "O 160 (Ga2Zn) 3.09 5.69 5.36 4.94 5.54 0.47", "Ga 20 (4 O) 3.15 18.8 13.0 13.0 13.4 0.80", "O 131 (Ga2Zn) 3.17 5.05 4.94 4.63 5.09 0.33", "O 165 (Ga2Zn) 3.21 5.39 5.12 4.61 5.32 0.14", "Ga 32 (4 O) 3.51 15.2 16.1 16.2 16.9 0.58", "O 129 (Ga3) 3.51 5.70 5.63 5.24 5.85 0.38", "Ga 0 (4 O) 3.52 25.5 25.0 25.5 26.1 0.58", "O 80 (Ga2Zn) 3.61 5.39 5.62 5.19 5.83 0.09", "Ga 15 (4 O) 3.62 -10.4 -11.2 -11.1 -11.7 0.59", "Ga 12 (4 O) 3.63 -17.4 -17.1 -17.2 -18.0 0.73", "O 146 (Ga2) 3.75 -5.81 -5.58 -5.32 -5.78 0.67", "Zn 56 (4 O) 3.93 24.8 20.9 21.3 21.2 0.33"]}, "run_times": ["r²SCAN ground state, with core levels and field gradients, in VASP, 2 runs (167 to 168 atoms): 457 to 568 s each on 16 vCPUs (AMD EPYC).", "LAK ground state, with core levels and field gradients, in VASP (167 atoms): 414 s on 16 vCPUs (Intel Xeon).", "HSE06 ground state, with core levels and field gradients, in VASP (167 atoms): 2,617 s on 16 vCPUs (Intel Xeon)."]}